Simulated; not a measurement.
{"formula": "NiPdPt4", "space_group": "P4/mmm", "property": "magnetic moments under pressure", "method": {"name": "r²SCAN, from cells of slightly less and more volume with the shape and atoms relaxed, at 0 K", "program": "dft", "known_error": "In our tests of r²SCAN on three strongly magnetic metals, the net moment's fall with pressure was within 12% of the measured one in two of them, but three times too small in YFe₂, and in 29 crystals whose d ln m/d ln V was 1 or more, another meta-GGA found no magnetic order in half, and typically differed by a factor of two in the rest."}, "notes": ["The values leave out spin–orbit coupling.", "The remaining notes are on the crystal's structure and ground state.", "r²SCAN can give a metal moments that are too large, or that the real one lacks, and can choose the wrong order."], "caution": "The crystal's structure or ground state is in some doubt; see the notes after the results.", "values": {"log_moment_slope_with_log_volume": 1.22, "hydrostatic_bulk_modulus_GPa": 242}, "structure": {"cell": {"a": 2.748, "c": 11.539}, "sites": [["Ni", "1a", 0, 0, 0], ["Pd", "1d", 0.5, 0.5, 0.5], ["Pt", "2g", 0, 0, 0.3266], ["Pt", "2h", 0.5, 0.5, 0.1496]], "relaxed_in": "r²SCAN", "starting_structure": "a calculated one from the Alexandria database"}, "ground_state": {"method": "r²SCAN", "program": "dft", "energy_above_hull_meV_per_atom": 13, "magnetic_order": "ferromagnetic", "kind_of_order_is_decided_in_this_method": false}, "notes_on_the_results": {"notes": ["With 2% less and more volume (steps of 0.02 in ln V), and the shape and atoms relaxed, in the same magnetic order, the pressure changes by +5.09 and −4.58 GPa, which is a bulk modulus of 242 GPa. Each 1% of volume changes a by 0.30% and c by 0.39%.", "The integral of the spin density's size, which is 0.52 μB per atom, changes by −2.76% when squeezed and by +2.10% when stretched, so d ln m/d ln V is 1.22. The net moment changes by −0.074 and +0.055 μB per formula unit.", "The remaining notes are on the crystal's structure and ground state.", "The magnetic order is undecided, since the lowest states are too close to rank with confidence."]}, "run_times": {"this_property": ["r²SCAN relaxation in a fixed cell, 5 runs (6 atoms, 972 k-points, spin-polarised): from 11 s (2 steps) to 26 s (3 steps) on 16 vCPUs, summing to 78 s."]}}